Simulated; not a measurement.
{"formula": "Sr2YCu2FeO7", "space_group": "Ima2", "property": "band gap and magnetic moments under pressure", "method": {"name": "r²SCAN+U (U = 2.5 eV on Fe), from cells of slightly less and more volume with the shape and atoms relaxed, at 0 K", "program": "dft", "known_error": "In our tests of r²SCAN on nine mostly stiff crystals without moments, the gap's dE/d ln V was on average 1.0 eV from the measured one and its dE/dP 7 meV per GPa, though a soft crystal's error per GPa can be many times that, and those tests say nothing of a magnet's slopes."}, "notes": ["The remaining notes are on the crystal's structure and ground state.", "r²SCAN binds monovalent Cu in oxides too weakly against divalent Cu and the metal, by about 0.1 eV for each Cu atom in our test against measurement. So it makes Cu₂O unstable against CuO and Cu, though the real one is stable.", "r²SCAN+U can choose the wrong magnetic order, or give one to a crystal that really has none."], "caution": "Some of these results are doubtful; see the notes after them.", "values": {"gap_slope_with_pressure_meV_per_GPa": 1.4, "gap_slope_with_log_volume_eV": -0.17, "least_direct_gap_slope_with_log_volume_eV": -1.8, "log_moment_slope_with_log_volume": 0.08, "hydrostatic_bulk_modulus_GPa": 125}, "structure": {"cell": {"a": 22.99, "b": 5.452, "c": 5.377}, "sites": [["Sr", "8c", 0.1499, 0.0134, 0], ["Y", "4a", 0, 0, 0.0032], ["Cu", "8c", 0.0713, 0.5004, 0.0035], ["Fe", "4b", 0.25, 0.5669, 0.9555], ["O", "4b", 0.25, 0.6138, 0.6028], ["O", "8c", 0.0615, 0.2471, 0.251], ["O", "8c", 0.0644, 0.748, 0.2558], ["O", "8c", 0.1743, 0.0394, 0.5213]], "relaxed_in": "r²SCAN+U (U = 2.5 eV on Fe)", "starting_structure": "a calculated one from the Materials Project"}, "ground_state": {"method": "r²SCAN+U", "program": "dft", "energy_above_hull_meV_per_atom": 7, "band_gap_eV": 0.5, "magnetic_order": "antiferromagnetic"}, "notes_on_the_results": {"notes": ["With 2% less and more volume (steps of 0.02 in ln V), and the shape and atoms relaxed, in the same magnetic order, the pressure changes by +2.64 and −2.35 GPa, which is a bulk modulus of 125 GPa. Each 1% of volume changes a by 0.45%, b by 0.29% and c by 0.26%.", "The r²SCAN+U gap changes by +5 meV when squeezed and by −2 meV when stretched, so dE/d ln V is −0.17 eV and dE/dP is 1.4 meV per GPa. The two sides differ, so that slope is rough.", "The least direct gap changes by +35 meV when squeezed and by −37 meV when stretched, so its dE/d ln V is −1.80 eV and its dE/dP is 14.5 meV per GPa.", "The integral of the spin density's size, which is 0.47 μB per atom, changes by −0.17% when squeezed and by +0.16% when stretched, so d ln m/d ln V is 0.08.", "A slope of under 1 eV in the volume is within the method's error, so even its sign is unsure.", "The remaining notes are on the crystal's structure and ground state.", "Learned potentials relaxed some other structures of this formula and put them higher, and DFT didn't calculate them, so one may still be lower.", "The crystal has moments on Cu, which has no U, and in our tests on such compounds the gap in r²SCAN+U was typically a third of HSE06's."]}, "run_times": {"this_property": ["r²SCAN+U relaxation in a fixed cell, 6 runs (26 atoms, 147 k-points, spin-polarised): from 69 s (1 step) to 3.5 min (5 steps) on 16 vCPUs (AMD EPYC), summing to 15 min.", "r²SCAN+U single point with band energies, 3 runs (26 atoms, 147 k-points, bands at 44 k-points, spin-polarised): 65 to 81 s each on 16 vCPUs (AMD EPYC), summing to 3.7 min.", "Together these used 4.9 vCPU-hours."]}}